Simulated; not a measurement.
{"formula": "Tl3ZnCl5", "space_group": "I4/mcm", "property": "lattice thermal conductivity", "of": {"temperature_K": 300}, "method": {"name": "harmonic phonons by finite displacements in r²SCAN+rVV10", "program": "Our DFT code for the forces and phonopy 4.13 for the interpolation, with our own scripts for the force constants and sums", "known_error": "In our tests of r²SCAN, 11 of 136 crystals with a measured structure had an imaginary mode, and in 7 crystals whose lowest mode was at 20i to 73i cm⁻¹, VASP's lay within 9 cm⁻¹ of it."}, "notes": ["Wavevectors q are in the reciprocal axes of the conventional cell.", "The vibrations are calculated without spin–orbit coupling, which can shift them with such heavy atoms.", "The remaining notes are on the crystal's structure and ground state.", "Without spin–orbit coupling, the gap in r²SCAN+rVV10 of a halide of Tl or Pb is typically about 10% too narrow.", "With spin–orbit coupling a gap in r²SCAN+rVV10 is usually too narrow, so it needn't be nearer the real one than the gap without."], "caution": "Some of these results are doubtful; see the notes after them.", "structure": {"cell": {"a": 8.251, "c": 14.375}, "sites": [["Tl", "4a", 0, 0, 0.25], ["Tl", "8h", 0.1561, 0.6561, 0], ["Zn", "4b", 0, 0.5, 0.25], ["Cl", "4c", 0, 0, 0], ["Cl", "16l", 0.1542, 0.6542, 0.3451]], "relaxed_in": "r²SCAN+rVV10", "starting_structure": "a calculated one from the Alexandria database"}, "values": {"conductivity_W_per_m_K": null}, "ground_state": {"method": "r²SCAN+rVV10", "program": "our DFT code", "energy_above_hull_meV_per_atom": 0, "magnetic_order": "none"}, "notes_on_the_results": {"notes": ["No conductivity was calculated, since the Boltzmann equation needs every phonon to be real.", "There are imaginary modes at 4 of the 4 wavevectors that were calculated. The lowest calculated mode is 29i cm⁻¹ at the zone-boundary point q = (0, 0, 1). It has 64% of its kinetic energy on Tl and 36% on Cl, and moves the atoms mostly along c. Cl moves furthest. So the crystal would distort at 0 K, unless zero-point motion prevents it. Heat can make such a structure stable, which harmonic phonons can't show."]}, "run_times": {"this_property": ["Our DFT code, r²SCAN+rVV10 single point (18 atoms, 32 k-points): 38 s on 4 vCPUs (AMD EPYC).", "Our DFT code, r²SCAN+rVV10 single point, 41 runs: from 11 s to 52 s (both of those: 36 atoms, 16 k-points) on 16 vCPUs, summing to 17 min.", "Our DFT code, r²SCAN DFPT permittivity and Born charges with their ground state (18 atoms, 3×3×3 k-mesh, further k-points of its own for the field's response): 24 s on 16 vCPUs (Intel Xeon).", "phonopy, phonon spectrum and thermal properties from given force constants (18 atoms): 4 s on 4 vCPUs (AMD EPYC).", "phonopy, phonon density of states from given force constants (18 atoms): 3 s on 4 vCPUs (AMD EPYC).", "Together these used 4.8 vCPU-hours."]}}